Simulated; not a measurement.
{"formula": "Y5Cr2C7", "space_group": "Cmmm", "property": "electric field gradients and quadrupole couplings", "method": {"name": "r²SCAN", "program": "dft", "known_error": "In our tests on 74 crystals, none a known magnet or with a U, 83 quadrupole couplings lay typically 10% from the measured ones, but small ones can be far off, and in four salts with nearly degenerate d orbitals Fe's Mössbauer splittings were mostly 1.6 to 3 times too large."}, "notes": ["The gradients are for atoms at rest. Vzz is the tensor's principal value of largest size. A coupling is the size of eQVzz/h, for the isotope's tabulated quadrupole moment Q (Stone, IAEA, INDC(NDS)-0833, 2021). A site's number counts its element's sites in the structure's order.", "The gradients are those of the magnetic state, whose order, uneven filling of the orbitals or slight distortion can give a site a gradient or an asymmetry that the structure's symmetry forbids. Where it makes a site's atoms differ, the largest is given. An NQR line leaves out the hyperfine field of that order, which would split it.", "The remaining notes are on the crystal's structure and ground state.", "r²SCAN puts the magnetic metals Cr, Fe and Co too low in energy beside many of their compounds, so one that has been made can seem unstable, most of all where that element is among its competing phases.", "r²SCAN can give a metal moments that are too large, or that the real one lacks, and can choose the wrong order."], "structure": {"cell": {"a": 7.823, "b": 14.47, "c": 3.492}, "sites": [["Y", "2a", 0, 0, 0], ["Y", "8q", 0.2047, 0.3685, 0.5], ["Cr", "4i", 0, 0.2094, 0], ["C", "2b", 0.5, 0, 0], ["C", "4e", 0.25, 0.25, 0], ["C", "4g", 0.3278, 0, 0], ["C", "4j", 0, 0.1298, 0.5]], "relaxed_in": "r²SCAN", "starting_structure": "a guess, made by putting other elements into a structure that a learned potential had relaxed, and scaling its cell"}, "values": {"sites": {"Y1": {"Vzz_1e21_V_per_m2": 4.38, "asymmetry": 0.57}, "Y2": {"Vzz_1e21_V_per_m2": 9.75, "asymmetry": 0.1}, "Cr": {"Vzz_1e21_V_per_m2": -5.39, "asymmetry": 0.25, "Vzz_axis": "along a", "isotope": "53Cr", "quadrupole_coupling_size_MHz": 19.5, "highest_NQR_line_MHz": 9.87}, "C1": {"Vzz_1e21_V_per_m2": -4.24, "asymmetry": 0.13}, "C2": {"Vzz_1e21_V_per_m2": -1.52, "asymmetry": 0.79}, "C3": {"Vzz_1e21_V_per_m2": -0.82, "asymmetry": 0.04}, "C4": {"Vzz_1e21_V_per_m2": -1.14, "asymmetry": 0.44}}}, "ground_state": {"method": "r²SCAN", "program": "dft", "energy_above_hull_meV_per_atom": 50, "magnetic_order": "antiferromagnetic"}, "notes_on_the_results": {"notes": ["By Löwdin's projections, Cr's d orbitals hold 4.84 electrons, and dxy + dx²−y² − (dxz + dyz)/2 − dz² is +0.01, with z along the axis of Vzz. These counts move charge from anions to cations, so they compare only between sites with like neighbours, and to about 0.03 electron. A positive imbalance makes Vzz more positive, but uneven p orbitals, which aren't counted, often outweigh it.", "At Y1, Y2, C1, C2, C3 and C4, a coarser mesh of k-points may change the gradient by up to a quarter, or by 0.04 × 10²¹ V/m² where it is small."]}, "run_times": {"this_property": ["r²SCAN single point with electric field gradients, 2 runs (28 atoms, spin-polarised): 38 s (128 k-points) and 52 s (270 k-points) on 16 vCPUs (AMD EPYC).", "r²SCAN single point (28 atoms, 220 k-points, spin-polarised): 34 s on 16 vCPUs (AMD EPYC).", "Together these used 33 vCPU-minutes."]}}